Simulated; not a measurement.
{"material": "Ge₀.₈₇₅Sn₀.₁₂₅/CdS on InP(110)", "family": "junctions between semiconductors of different families", "design": {"substrate": "InP", "face": "110", "first": "Ge0.875Sn0.125", "second": "CdS"}, "method": "VASP, version 6.6.1. Each layer is strained to the substrate's lattice and relaxed in r²SCAN+rVV10, an alloy as one quasirandom cell of 32 atoms. Its band edges are HSE06's, plus the shift that spin–orbit coupling gives the valence edge at Γ in r²SCAN. An alloy's conduction edge is the centre of its lowest valley, by our own unfolding of the cell's states. A cubic alloy's valence edge comes from the centre of its cell's three top levels, which our own code splits again by the standard three-band formula, with the parent crystals' calculated splitting under that strain and the cell's own strength of spin–orbit coupling. A superlattice of the two, of 24 to 128 atoms and relaxed in r²SCAN, lines them up by the electrostatic potential at its inner atoms. Our own optimiser moves the atoms, and a step whose electrons don't converge is discarded and repeated with another algorithm.", "check_against_measurements": {"summary": "Against 14 measured junctions between families, the barrier for holes missed by 0.38 eV on average and by up to 0.75. Ten have germanium or its tin alloy as one side, six of them from one laboratory, and all ten steps came out too large in size. Only two join a III–V to a II–VI, and both came out about 0.2 eV too small. The other two, with silicon and copper chloride, came out 0.6 eV too small, and silicon-rich layers were left out of these rules after that was seen. Ten were measured on (001), where the offset depends on the interface's make-up, and all were calculated on (110). Barriers for electrons missed by 0.34 on average, their changes were no better than predicting none, and the gaps weren't scored.", "properties": {"barrier for holes": {"bar": "missed, with values 0.38 eV off on average against a bar of 0.34, though its error in a change is 0.17 where predicting no change has 0.49", "least_change_taken_as_resolved": "0.65 eV"}}, "failed": {"barrier for electrons": "an error in a change of 0.34 eV, against a bar of 0.17 and 0.33 for predicting no change"}}, "no_result": "In HSE06 the s-like conduction state of Ge₀.₈₇₅Sn₀.₁₂₅ lies below the top of its valence band, even without spin–orbit coupling, so it has no ordinary band edges.", "run_times": ["r²SCAN+rVV10 relaxation of a strained layer in VASP, 2 runs (4 to 32 atoms): 118 to 2,106 s each on 16 vCPUs (AMD EPYC, Intel Xeon).", "r²SCAN and HSE06 levels of a strained layer in VASP, 2 runs (4 to 32 atoms): 110 to 5,863 s each on 16 vCPUs (AMD EPYC).", "r²SCAN levels of a strained layer, without and with spin–orbit coupling, in VASP, 2 runs (4 to 32 atoms): 64 to 1,452 s each on 16 vCPUs (AMD EPYC).", "r²SCAN relaxation of the superlattice in VASP (128 atoms): 4,037 s on 60 vCPUs (Intel Xeon)."]}